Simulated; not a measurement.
{"formula": "CdSnF6", "space_group": "R-3", "property": "point defect", "of": {"defect": "Al on Sn's site"}, "method": {"name": "HSE06 supercell at one k-point, with the atoms held where r²SCAN left them after a search in PBEsol, and corrected for its size", "program": "VASP 6.6.1, with our DFT code for the band gap and the permittivities, and pydefect 0.10.1 for the correction", "known_error": "Only two deep acceptors' levels were checked, which were 0.06 and 0.13 eV deeper than measured; it binds localised holes less deeply than our study in r²SCAN, by up to 2 eV in the widest gaps."}, "notes": ["Charges from +1 to −1 were calculated, in a supercell of 48 atoms whose images lie 9.5 Å apart. There, at one mean-value k-point, away from Γ, VASP relaxed twelve defect structures with PBEsol, and then, with r²SCAN, the best at each charge that the defect held. A relaxation stops, often at its first step in the second functional, once it is predicted to gain under 4 meV more in the first or 8 meV in the second, and that gain is counted. One that runs out of steps may have up to 50 meV left. The size correction (after Kumagai and Oba) uses a static permittivity of 5.4 to 6.0 by axis.", "Only the nearest neighbours are listed, so longer bonds may be left out.", "The remaining notes are on the crystal's structure and ground state.", "The gap of a halide in r²SCAN is typically 25 to 35% too narrow, by our tests."], "caution": "Some of these results are doubtful; see the notes after them.", "values": {"host_band_gap_eV": 6.25, "stable_charges": [0, -1], "further_charges_may_be_stable": true, "transition_levels": [{"charges": "0/-1", "above_valence_band_eV": 1.65, "below_conduction_band_eV": 4.61}]}, "structure": {"cell": {"a": 5.287, "c": 14.849}, "sites": [["Cd", "3a", 0, 0, 0], ["Sn", "3b", 0, 0, 0.5], ["F", "18f", 0.0158, 0.3109, 0.5775]], "relaxed_in": "r²SCAN", "starting_structure": "a calculated one from the Materials Project"}, "ground_state": {"method": "r²SCAN", "program": "our DFT code", "energy_above_hull_meV_per_atom": 0, "magnetic_order": "none"}, "notes_on_the_results": {"notes": ["VASP then ran HSE06 on two of the defect's structures and on the perfect cell, with the atoms held. Those are the states that were stable in r²SCAN or might become so, and the hybrid hasn't tested any other charge. The valence-band top is the perfect cell's highest level, moved by r²SCAN's step from its k-point to the true top, and the gap of 6.3 eV is HSE06's by our DFT code. These values leave out spin–orbit coupling, which hardly changes the ground state's gap.", "As the Fermi level rises through the gap, the defect's charge goes from 0 to −1. (0/−1) lies 1.65 eV above the valence-band top and 4.61 eV below the conduction-band bottom. No positive state was found to be stable in the gap (but no starting structure put a second hole into the first one's distortion).", "Counting from the valence-band top, the study from r²SCAN's energies, in the same gap, has (0/−1) at 3.07 eV. That study's energy at a charge of 0 isn't plain r²SCAN's, whose self-interaction tends to spread a carrier. The trapped hole's energy is taken from its orbital, as calculated in the same structure without that carrier.", "At a charge of −1, it has 6 F at 1.82 Å, where Sn had 6 F at 1.97 Å. At a charge of 0, with one unpaired electron and 97% of the atoms' spin on two F, it has 6 F at 1.75 to 1.89 Å, where Sn had 6 F at 1.97 Å.", "At a charge of 0, HSE06 leaves a force of 0.8 eV/Å, net of any in the perfect cell, on an atom, so that state might gain up to some tenths of an eV by relaxing. With self-interaction taken out, the study in r²SCAN traps a hole 3.07 eV from the valence-band top, at a charge of 0. Methods can differ by half an eV or more on such a carrier, even on one structure.", "HSE06 often makes so wide a gap too narrow, by a few tenths of an eV or, in the widest, by over 2 eV, so levels may lie further from one edge or both than is given, and one just inside the true gap may be missed."]}, "run_times": {"this_property": ["Our DFT code, r²SCAN single point (8 atoms, 98 k-points): 4 s on 4 vCPUs (AMD EPYC 9R45).", "Our DFT code, HSE06 single point with band energies (8 atoms, 50 k-points, bands at 1 k-point): 19 s on 16 vCPUs (AMD EPYC).", "Our DFT code, r²SCAN single point with band energies (8 atoms, 196 k-points, bands at 4 k-points): 7 s on 4 vCPUs (Intel Xeon).", "Our DFT code, r²SCAN DFPT Γ-point phonons, permittivity and Born charges with their ground state (8 atoms, 98 k-points, further k-points of its own for the field's response): 18 s on 16 vCPUs (AMD EPYC).", "pydefect, finite-size charge corrections, 19 runs: 2 to 3 s each on 4 vCPUs (AMD EPYC), summing to 49 s.", "Its runs, timed or not, include those on the perfect crystal, and the semilocal search for the defect's structures."]}}